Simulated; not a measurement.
{"material": "amorphous Zr₁O₁.₇₁N₀.₁₉ on Si", "family": "amorphous insulators on silicon, germanium and other cubic channels", "design": {"channel": "Si", "host": "Zr", "guest": null, "share": 0.5, "nitrogen": 0.1}, "what": "one periodic stack of amorphous Zr₁O₁.₇₁N₀.₁₉ and Si(001), with two interfaces", "formula": "Zr38N8O80Si88", "method": "A stack is periodic, with two abrupt interfaces on Si(001), and has no native oxide, interlayer, hydrogen or fixed charge. The insulator has just enough extra anions to take the electrons of the faces' cut bonds. The insulator was melted and quenched between the faces by the learned potential PET-MAD, with every mass set to 25 u, under restraints that keep the channel whole, its back bonds free of anions, the anions apart and the film unpolarised. Then r²SCAN relaxed it for up to about eight steps at one k-point, with the channel's inner planes held, and lined up the two sides by the potentials at their atoms. The insulator's edges are medians over 6 cells of the glass alone, which PET-MAD quenched and r²SCAN relaxed. They are from PBE0 with 1/ε∞ of exact exchange, in one snapshot of PET-MAD's zero-point and 300 K vibrations. The channel's edges are HSE06's at r²SCAN's lattice, with the valence edge raised as spin–orbit coupling raises r²SCAN's. The code is our DFT code, but for the channel's lattice and spin–orbit shift and the glass's ε∞, which are VASP's.", "check_against_measurements": {"summary": "This method failed its check, against internal photoemission from one group on 12 channels and photoemission from seven groups on silicon. Between channels, a change in the insulator's conduction edge over the channel's valence edge was 0.68 eV off (root mean square), where 0.5 was allowed and predicting no change gives 0.70. A change of insulator was 0.69 eV off for electrons, against 0.64, and 0.87 for holes, against 0.92. Without silica, both were about twice as far off as predicting no change. Against internal photoemission, the conduction edges of insulators other than silica lay 0.5 eV too low on silicon, on average, and 0.5 eV too high on germanium. Barriers for holes were 0.7 eV too high on average, and Al₂O₃'s and HfO₂'s on silicon 0.9 to 2.3 eV too high. Nine of the alloy channels weren't compared, SiGe among them. The channel's gap, which the barrier for electrons subtracts, is unchecked, as are the density, the permittivity and the bonds.", "properties": {}}, "caveats": ["The potential feels no long-range field, and it sets where the ions near the interface end up, and so the interface's dipole. Melting eight pairs again in r²SCAN moved their mean barriers by up to 0.7 eV, and the standard errors leave that out.", "A stack has a gap if r²SCAN gives it over 0.3 eV at its one k-point. The others are averaged in, and the mean is unsound if they are the majority.", "By our own rule, a cell is partly crystallised if its cations' strongest Bragg peak is over half a perfect crystal's. Glassy ones have 0.15 to 0.4 of it, and some lie between.", "The hybrid's gaps of these glasses can miss those of real films by about 2 eV either way. Silica's is 9.9 eV against a measured 8.9 (Afanas'ev and Stesmans, 2000)."], "why_null": "On silicon, melts by this potential put the conduction edges of Al₂O₃, AlN and ZrO₂ 0.9 to 1.7 eV below those from internal photoemission, so such melts' barriers are left null where the cations are mostly Al or mostly Zr.", "against_photoemission": "This very pair wasn't compared. In the check's ZrO₂ on Si, the insulator's conduction edge over the channel's valence edge is 0.57 eV below the median of 3 series of measurements (whose values span 1.0 eV), and the barrier for holes is 0.30 eV above the median of 3 series of measurements (whose values span 0.6 eV). Nitrogen moves the valence edge, and this design may miss by another amount.", "this_stack": {"electron_barrier_ev": null, "hole_barrier_ev": null, "r2scan_gap_at_one_k_point_ev": 0.419}, "mean_of_all_stacks": {"electron_barrier_ev": null, "hole_barrier_ev": null, "percent_with_a_gap": 90.0}, "partly_crystallised": false, "strongest_bragg_peak_of_the_cations": 0.228, "mean_atom_of_the_channel_faces": {"bonds_to_insulator_anions": 1.938, "bonds_to_insulator_cations": 0.0, "bonds_along_the_face": 0.0, "share_with_under_four_bonds": 0.062}, "largest_force_left_ev_angstrom": 0.114, "quench_ps": 13.8, "structure_from_learned_potential": {"lattice_angstrom": [[10.88, 0.0, 0.0], [0.0, 10.88, 0.0], [0.0, 0.0, 30.017]], "sites_fractional": [["Si", 0.979, 0.9715, 0.4521], ["Si", 0.2752, 0.2659, 0.4548], ["Si", 0.0308, 0.5121, 0.4589], ["Si", 0.2282, 0.7209, 0.4586], ["Si", 0.5244, 0.9953, 0.4482], ["Si", 0.7089, 0.2131, 0.4653], ["Si", 0.4813, 0.4786, 0.4581], ["Si", 0.7793, 0.7624, 0.4565], ["Si", 0.1316, 0.3746, 0.4095], ["Si", 0.3755, 0.1152, 0.4095], ["Si", 0.1259, 0.8651, 0.4095], ["Si", 0.3767, 0.6234, 0.4117], ["Si", 0.626, 0.3676, 0.414], ["Si", 0.8678, 0.1263, 0.414], ["Si", 0.6427, 0.8672, 0.405], ["Si", 0.8835, 0.616, 0.4119], ["Si", 0.9976, 0.2499, 0.3661], ["Si", 0.2472, 0.9964, 0.3637], ["Si", 0.9984, 0.7449, 0.3633], ["Si", 0.2527, 0.5014, 0.3633], ["Si", 0.4997, 0.2485, 0.3647], ["Si", 0.7564, 0.0039, 0.3621], ["Si", 0.5007, 0.7484, 0.3641], ["Si", 0.7499, 0.4957, 0.3663], ["Si", 0.125, 0.125, 0.3171], ["Si", 0.375, 0.375, 0.3171], ["Si", 0.125, 0.625, 0.3171], ["Si", 0.375, 0.875, 0.3171], ["Si", 0.625, 0.125, 0.3171], ["Si", 0.875, 0.375, 0.3171], ["Si", 0.625, 0.625, 0.3171], ["Si", 0.875, 0.875, 0.3171], ["Si", 0.0, 0.0, 0.2718], ["Si", 0.25, 0.25, 0.2718], ["Si", 0.0, 0.5, 0.2718], ["Si", 0.25, 0.75, 0.2718], ["Si", 0.5, 0.0, 0.2718], ["Si", 0.75, 0.25, 0.2718], ["Si", 0.5, 0.5, 0.2718], ["Si", 0.75, 0.75, 0.2718], ["Si", 0.125, 0.375, 0.2265], ["Si", 0.375, 0.125, 0.2265], ["Si", 0.125, 0.875, 0.2265], ["Si", 0.375, 0.625, 0.2265], ["Si", 0.625, 0.375, 0.2265], ["Si", 0.875, 0.125, 0.2265], ["Si", 0.625, 0.875, 0.2265], ["Si", 0.875, 0.625, 0.2265], ["Si", 0.0, 0.25, 0.1812], ["Si", 0.25, 0.0, 0.1812], ["Si", 0.0, 0.75, 0.1812], ["Si", 0.25, 0.5, 0.1812], ["Si", 0.5, 0.25, 0.1812], ["Si", 0.75, 0.0, 0.1812], ["Si", 0.5, 0.75, 0.1812], ["Si", 0.75, 0.5, 0.1812], ["Si", 0.125, 0.125, 0.1359], ["Si", 0.375, 0.375, 0.1359], ["Si", 0.125, 0.625, 0.1359], ["Si", 0.375, 0.875, 0.1359], ["Si", 0.625, 0.125, 0.1359], ["Si", 0.875, 0.375, 0.1359], ["Si", 0.625, 0.625, 0.1359], ["Si", 0.875, 0.875, 0.1359], ["Si", 0.9967, 0.0018, 0.09], ["Si", 0.2482, 0.2543, 0.0895], ["Si", 0.9991, 0.4997, 0.091], ["Si", 0.2505, 0.7518, 0.0902], ["Si", 0.4941, 0.0037, 0.0895], ["Si", 0.7474, 0.2556, 0.0909], ["Si", 0.4981, 0.4995, 0.0901], ["Si", 0.7466, 0.758, 0.0925], ["Si", 0.1243, 0.3796, 0.0437], ["Si", 0.3769, 0.1362, 0.0417], ["Si", 0.1195, 0.8714, 0.0441], ["Si", 0.3746, 0.6258, 0.0451], ["Si", 0.6274, 0.3813, 0.0437], ["Si", 0.871, 0.1314, 0.0463], ["Si", 0.6234, 0.8801, 0.046], ["Si", 0.8756, 0.6354, 0.0503], ["Si", 0.0143, 0.2348, 0.0015], ["Si", 0.2082, 0.0382, 0.0102], ["Si", 0.0097, 0.7278, 0.9989], ["Si", 0.228, 0.527, 0.9992], ["Si", 0.5259, 0.2426, 0.9952], ["Si", 0.7266, 0.0268, 0.0022], ["Si", 0.5226, 0.7318, 0.0027], ["Si", 0.7387, 0.5352, 0.0044], ["Zr", 0.8868, 0.3334, 0.5456], ["O", 0.7935, 0.6029, 0.7401], ["Zr", 0.2833, 0.8355, 0.8257], ["O", 0.5068, 0.5472, 0.894], ["Zr", 0.1688, 0.6652, 0.552], ["N", 0.721, 0.9607, 0.6808], ["O", 0.1484, 0.1371, 0.6886], ["Zr", 0.2828, 0.018, 0.6532], ["O", 0.4387, 0.895, 0.6482], ["O", 0.0263, 0.3467, 0.7306], ["O", 0.8931, 0.1396, 0.6885], ["O", 0.5129, 0.2011, 0.8505], ["Zr", 0.9834, 0.2737, 0.795], ["Zr", 0.9763, 0.8831, 0.7977], ["Zr", 0.9723, 0.5422, 0.7297], ["Zr", 0.2907, 0.4189, 0.7715], ["Zr", 0.6624, 0.8686, 0.8153], ["O", 0.7836, 0.9732, 0.9569], ["Zr", 0.7969, 0.0652, 0.7415], ["O", 0.4418, 0.5216, 0.7629], ["O", 0.1437, 0.6406, 0.6249], ["O", 0.1926, 0.5312, 0.8176], ["O", 0.8201, 0.7483, 0.6305], ["O", 0.0351, 0.2181, 0.5626], ["O", 0.6315, 0.6329, 0.9882], ["O", 0.7383, 0.708, 0.505], ["O", 0.1417, 0.8971, 0.763], ["O", 0.9894, 0.0782, 0.7787], ["O", 0.6161, 0.1389, 0.7302], ["N", 0.8221, 0.8791, 0.7581], ["O", 0.8504, 0.8146, 0.8412], ["O", 0.6573, 0.1103, 0.5976], ["Zr", 0.1808, 0.7548, 0.7182], ["O", 0.1619, 0.5631, 0.7194], ["Zr", 0.7461, 0.5419, 0.8042], ["O", 0.1193, 0.6288, 0.9902], ["N", 0.4236, 0.4668, 0.6402], ["O", 0.2817, 0.7722, 0.508], ["Zr", 0.4946, 0.7019, 0.6351], ["O", 0.9759, 0.278, 0.8638], ["Zr", 0.2198, 0.2856, 0.5664], ["N", 0.7352, 0.2607, 0.5197], ["O", 0.3157, 0.7021, 0.878], ["Zr", 0.784, 0.7761, 0.7001], ["O", 0.9388, 0.4708, 0.7943], ["O", 0.3798, 0.3691, 0.4681], ["O", 0.6373, 0.4026, 0.8183], ["O", 0.9457, 0.9754, 0.605], ["O", 0.0774, 0.5171, 0.8939], ["O", 0.9723, 0.4278, 0.4989], ["Zr", 0.2483, 0.5041, 0.6563], ["Zr", 0.4475, 0.8402, 0.5412], ["O", 0.3162, 0.7434, 0.7705], ["Zr", 0.7645, 0.6725, 0.5693], ["O", 0.282, 0.4842, 0.9518], ["O", 0.226, 0.109, 0.5959], ["N", 0.1914, 0.247, 0.7925], ["Zr", 0.19, 0.0817, 0.7531], ["Zr", 0.014, 0.782, 0.6245], ["O", 0.9642, 0.2847, 0.9523], ["O", 0.3366, 0.0059, 0.7208], ["O", 0.4705, 0.8508, 0.842], ["O", 0.4934, 0.2991, 0.9472], ["Zr", 0.8019, 0.0704, 0.6326], ["Zr", 0.4662, 0.3122, 0.6905], ["O", 0.5954, 0.7848, 0.58], ["O", 0.467, 0.7848, 0.9565], ["O", 0.4427, 0.0135, 0.5558], ["Zr", 0.5043, 0.7316, 0.8945], ["O", 0.2899, 0.3718, 0.7063], ["Zr", 0.0313, 0.6141, 0.837], ["O", 0.103, 0.7912, 0.8461], ["Zr", 0.551, 0.3658, 0.8874], ["Zr", 0.0158, 0.2766, 0.6699], ["O", 0.3753, 0.6782, 0.5807], ["Zr", 0.4836, 0.6888, 0.7453], ["Zr", 0.5315, 0.9909, 0.6993], ["O", 0.6229, 0.6789, 0.8013], ["O", 0.8773, 0.8714, 0.47], ["O", 0.2868, 0.0207, 0.8154], ["N", 0.5972, 0.1052, 0.4795], ["O", 0.1627, 0.876, 0.6669], ["O", 0.9726, 0.6957, 0.5655], ["O", 0.4436, 0.2791, 0.7641], ["O", 0.6252, 0.5641, 0.6064], ["O", 0.9472, 0.7663, 0.9518], ["O", 0.8498, 0.2728, 0.6196], ["Zr", 0.0473, 0.1498, 0.909], ["O", 0.1467, 0.3544, 0.6303], ["O", 0.966, 0.0, 0.8877], ["Zr", 0.6112, 0.2263, 0.7926], ["O", 0.9809, 0.727, 0.6923], ["O", 0.1505, 0.8561, 0.5765], ["O", 0.4858, 0.878, 0.48], ["O", 0.2199, 0.1587, 0.8937], ["O", 0.8232, 0.4897, 0.5755], ["O", 0.2525, 0.4768, 0.5623], ["Zr", 0.2704, 0.5217, 0.8861], ["Zr", 0.4433, 0.4829, 0.5699], ["N", 0.1269, 0.6178, 0.4837], ["O", 0.5503, 0.8762, 0.7533], ["O", 0.2243, 0.2252, 0.504], ["O", 0.847, 0.5669, 0.862], ["O", 0.4359, 0.148, 0.6637], ["O", 0.622, 0.1286, 0.9897], ["O", 0.7284, 0.3477, 0.8991], ["O", 0.6687, 0.8243, 0.8884], ["O", 0.5143, 0.5271, 0.5087], ["O", 0.4259, 0.2936, 0.5639], ["Zr", 0.8495, 0.8665, 0.9089], ["O", 0.9121, 0.4636, 0.6704], ["Zr", 0.8894, 0.4241, 0.9078], ["Zr", 0.0815, 0.0254, 0.5608], ["Zr", 0.3204, 0.1917, 0.8411], ["O", 0.0445, 0.016, 0.4982], ["O", 0.6063, 0.7018, 0.6911], ["O", 0.0187, 0.6956, 0.774], ["O", 0.3548, 0.6841, 0.688], ["Zr", 0.5563, 0.1581, 0.5462], ["O", 0.3554, 0.3801, 0.8551], ["Zr", 0.756, 0.4315, 0.6383], ["N", 0.1065, 0.1179, 0.9805], ["O", 0.8046, 0.2429, 0.7769], ["O", 0.8272, 0.4998, 0.9634], ["O", 0.6416, 0.3669, 0.6827], ["O", 0.6886, 0.0491, 0.8073]]}, "structure_after_r2scan": {"lattice_angstrom": [[10.88, 0.0, 0.0], [0.0, 10.88, 0.0], [0.0, 0.0, 30.017]], "sites_fractional": [["Si", 0.9798, 0.971, 0.4491], ["Si", 0.2751, 0.2656, 0.4516], ["Si", 0.0288, 0.5104, 0.4561], ["Si", 0.2266, 0.7196, 0.4554], ["Si", 0.5232, 0.9947, 0.4452], ["Si", 0.7088, 0.2125, 0.4615], ["Si", 0.4814, 0.4782, 0.4549], ["Si", 0.779, 0.7629, 0.4533], ["Si", 0.131, 0.3736, 0.4079], ["Si", 0.3737, 0.1132, 0.4082], ["Si", 0.1264, 0.8647, 0.4078], ["Si", 0.377, 0.6239, 0.4103], ["Si", 0.627, 0.3676, 0.4122], ["Si", 0.8689, 0.1261, 0.4126], ["Si", 0.6426, 0.8667, 0.4031], ["Si", 0.8822, 0.6149, 0.4106], ["Si", 0.9975, 0.2494, 0.3648], ["Si", 0.2463, 0.9959, 0.3624], ["Si", 0.9976, 0.7443, 0.3624], ["Si", 0.2525, 0.5013, 0.3624], ["Si", 0.4988, 0.2479, 0.3638], ["Si", 0.7567, 0.0037, 0.3611], ["Si", 0.5003, 0.7486, 0.3629], ["Si", 0.7494, 0.4959, 0.3648], ["Si", 0.125, 0.125, 0.3171], ["Si", 0.375, 0.375, 0.3171], ["Si", 0.125, 0.625, 0.3171], ["Si", 0.375, 0.875, 0.3171], ["Si", 0.625, 0.125, 0.3171], ["Si", 0.875, 0.375, 0.3171], ["Si", 0.625, 0.625, 0.3171], ["Si", 0.875, 0.875, 0.3171], ["Si", 0.0, 0.0, 0.2718], ["Si", 0.25, 0.25, 0.2718], ["Si", 0.0, 0.5, 0.2718], ["Si", 0.25, 0.75, 0.2718], ["Si", 0.5, 0.0, 0.2718], ["Si", 0.75, 0.25, 0.2718], ["Si", 0.5, 0.5, 0.2718], ["Si", 0.75, 0.75, 0.2718], ["Si", 0.125, 0.375, 0.2265], ["Si", 0.375, 0.125, 0.2265], ["Si", 0.125, 0.875, 0.2265], ["Si", 0.375, 0.625, 0.2265], ["Si", 0.625, 0.375, 0.2265], ["Si", 0.875, 0.125, 0.2265], ["Si", 0.625, 0.875, 0.2265], ["Si", 0.875, 0.625, 0.2265], ["Si", 0.0, 0.25, 0.1812], ["Si", 0.25, 0.0, 0.1812], ["Si", 0.0, 0.75, 0.1812], ["Si", 0.25, 0.5, 0.1812], ["Si", 0.5, 0.25, 0.1812], ["Si", 0.75, 0.0, 0.1812], ["Si", 0.5, 0.75, 0.1812], ["Si", 0.75, 0.5, 0.1812], ["Si", 0.125, 0.125, 0.1359], ["Si", 0.375, 0.375, 0.1359], ["Si", 0.125, 0.625, 0.1359], ["Si", 0.375, 0.875, 0.1359], ["Si", 0.625, 0.125, 0.1359], ["Si", 0.875, 0.375, 0.1359], ["Si", 0.625, 0.625, 0.1359], ["Si", 0.875, 0.875, 0.1359], ["Si", 0.9956, 0.0033, 0.0895], ["Si", 0.2469, 0.255, 0.0889], ["Si", 0.9984, 0.5008, 0.0904], ["Si", 0.2494, 0.7521, 0.0897], ["Si", 0.4942, 0.0041, 0.0891], ["Si", 0.7464, 0.256, 0.0903], ["Si", 0.4974, 0.5, 0.0894], ["Si", 0.7466, 0.7581, 0.0915], ["Si", 0.1233, 0.381, 0.0422], ["Si", 0.3768, 0.1372, 0.0406], ["Si", 0.1172, 0.8708, 0.0432], ["Si", 0.3729, 0.626, 0.0437], ["Si", 0.626, 0.3813, 0.0422], ["Si", 0.8693, 0.1316, 0.0449], ["Si", 0.6227, 0.8809, 0.0444], ["Si", 0.8743, 0.6345, 0.0484], ["Si", 0.0125, 0.2357, 0.0002], ["Si", 0.2052, 0.0399, 0.0098], ["Si", 0.0091, 0.7271, 0.997], ["Si", 0.2266, 0.5281, 0.9972], ["Si", 0.5252, 0.2425, 0.9936], ["Si", 0.7248, 0.0282, 0.0002], ["Si", 0.5207, 0.7322, 0.0013], ["Si", 0.7357, 0.5359, 0.0026], ["Zr", 0.8837, 0.3327, 0.543], ["O", 0.791, 0.5986, 0.7367], ["Zr", 0.2829, 0.8344, 0.8233], ["O", 0.5034, 0.5454, 0.8903], ["Zr", 0.1662, 0.6646, 0.5487], ["N", 0.7199, 0.9592, 0.6782], ["O", 0.146, 0.1364, 0.6858], ["Zr", 0.281, 0.0198, 0.65], ["O", 0.4376, 0.8975, 0.6446], ["O", 0.0237, 0.3456, 0.7285], ["O", 0.8907, 0.1389, 0.6853], ["O", 0.5105, 0.2013, 0.8482], ["Zr", 0.9816, 0.2724, 0.7935], ["Zr", 0.9749, 0.8832, 0.7955], ["Zr", 0.9705, 0.5404, 0.7274], ["Zr", 0.2936, 0.4169, 0.7709], ["Zr", 0.6616, 0.8665, 0.8132], ["O", 0.7831, 0.977, 0.9542], ["Zr", 0.7953, 0.0644, 0.7385], ["O", 0.4417, 0.5209, 0.7583], ["O", 0.1395, 0.6385, 0.6208], ["O", 0.1917, 0.5323, 0.8144], ["O", 0.8154, 0.7449, 0.6277], ["O", 0.034, 0.2179, 0.5593], ["O", 0.6291, 0.6338, 0.9852], ["O", 0.735, 0.709, 0.5016], ["O", 0.139, 0.8972, 0.7597], ["O", 0.9879, 0.0784, 0.7755], ["O", 0.615, 0.1388, 0.7274], ["N", 0.8216, 0.8786, 0.7554], ["O", 0.8466, 0.8182, 0.839], ["O", 0.6567, 0.1118, 0.5941], ["Zr", 0.179, 0.7568, 0.7147], ["O", 0.1558, 0.568, 0.7151], ["Zr", 0.7445, 0.5406, 0.8017], ["O", 0.1193, 0.6302, 0.9858], ["N", 0.4179, 0.4656, 0.6375], ["O", 0.2801, 0.771, 0.5046], ["Zr", 0.4913, 0.7045, 0.6322], ["O", 0.9736, 0.2764, 0.862], ["Zr", 0.2182, 0.2851, 0.5634], ["N", 0.7344, 0.2593, 0.5158], ["O", 0.3144, 0.701, 0.8753], ["Zr", 0.7819, 0.774, 0.6977], ["O", 0.9368, 0.4691, 0.7919], ["O", 0.3807, 0.3679, 0.4637], ["O", 0.6342, 0.4024, 0.8146], ["O", 0.9403, 0.9733, 0.6011], ["O", 0.0764, 0.515, 0.8905], ["O", 0.9681, 0.4263, 0.4958], ["Zr", 0.244, 0.5037, 0.654], ["Zr", 0.4445, 0.8405, 0.5379], ["O", 0.3147, 0.7444, 0.7674], ["Zr", 0.7589, 0.6721, 0.5661], ["O", 0.2806, 0.4856, 0.9492], ["O", 0.2237, 0.1063, 0.5924], ["N", 0.1895, 0.2443, 0.7903], ["Zr", 0.1888, 0.0809, 0.7502], ["Zr", 0.0097, 0.7792, 0.6211], ["O", 0.9614, 0.2851, 0.9506], ["O", 0.3344, 0.0048, 0.7176], ["O", 0.4704, 0.8453, 0.8388], ["O", 0.492, 0.2992, 0.945], ["Zr", 0.799, 0.0696, 0.6295], ["Zr", 0.4625, 0.3148, 0.6877], ["O", 0.5923, 0.786, 0.5768], ["O", 0.4633, 0.7844, 0.9547], ["O", 0.4419, 0.0152, 0.5512], ["Zr", 0.5023, 0.7302, 0.8935], ["O", 0.2861, 0.375, 0.7051], ["Zr", 0.0294, 0.6132, 0.8344], ["O", 0.1018, 0.7901, 0.8426], ["Zr", 0.5498, 0.3641, 0.8856], ["Zr", 0.0134, 0.277, 0.6674], ["O", 0.3732, 0.6783, 0.5778], ["Zr", 0.482, 0.6895, 0.7423], ["Zr", 0.5294, 0.9923, 0.6966], ["O", 0.6238, 0.6791, 0.7967], ["O", 0.8765, 0.8724, 0.4664], ["O", 0.2898, 0.0192, 0.812], ["N", 0.5952, 0.1069, 0.4752], ["O", 0.161, 0.8761, 0.6628], ["O", 0.9675, 0.6943, 0.5623], ["O", 0.4431, 0.2788, 0.7609], ["O", 0.617, 0.5632, 0.6018], ["O", 0.9468, 0.7677, 0.9498], ["O", 0.8479, 0.2747, 0.6169], ["Zr", 0.0437, 0.1477, 0.9084], ["O", 0.1445, 0.3535, 0.6275], ["O", 0.9648, 0.999, 0.8848], ["Zr", 0.6099, 0.2248, 0.7902], ["O", 0.9773, 0.7291, 0.6891], ["O", 0.1451, 0.8534, 0.5724], ["O", 0.4836, 0.8772, 0.4767], ["O", 0.2154, 0.1538, 0.8912], ["O", 0.8162, 0.4886, 0.5723], ["O", 0.2511, 0.4757, 0.5579], ["Zr", 0.2689, 0.5209, 0.8839], ["Zr", 0.4426, 0.4835, 0.5667], ["N", 0.1249, 0.6174, 0.4801], ["O", 0.5494, 0.8754, 0.7495], ["O", 0.2234, 0.227, 0.5009], ["O", 0.8462, 0.5663, 0.859], ["O", 0.4317, 0.1501, 0.661], ["O", 0.6214, 0.1295, 0.9853], ["O", 0.7276, 0.3479, 0.8949], ["O", 0.6658, 0.822, 0.8859], ["O", 0.5137, 0.5268, 0.5055], ["O", 0.4266, 0.2951, 0.5602], ["Zr", 0.8472, 0.8676, 0.9075], ["O", 0.9127, 0.4633, 0.6676], ["Zr", 0.8881, 0.4234, 0.9063], ["Zr", 0.0779, 0.0239, 0.558], ["Zr", 0.3175, 0.1886, 0.8399], ["O", 0.0457, 0.0171, 0.495], ["O", 0.6039, 0.6995, 0.6876], ["O", 0.0134, 0.6948, 0.7718], ["O", 0.3524, 0.6869, 0.6845], ["Zr", 0.5554, 0.159, 0.5425], ["O", 0.3519, 0.3797, 0.851], ["Zr", 0.7554, 0.4338, 0.6358], ["N", 0.1043, 0.1185, 0.9787], ["O", 0.8028, 0.2417, 0.7739], ["O", 0.8205, 0.5014, 0.9599], ["O", 0.6377, 0.3659, 0.678], ["O", 0.6843, 0.0467, 0.8037]]}, "definitions": "The barrier for holes is the channel's valence edge less the insulator's, and that for electrons is the insulator's conduction edge less the channel's. By our own rule, the glass's valence edge passes over one filled level for every 20 anions, which in oxides usually puts it 0.2 to 0.7 eV under the highest, and with nitrogen can put it further. Its conduction edge passes over up to as many empty levels that are spread over fewer than ten atoms.", "run_times": ["r²SCAN and HSE06 on the channel's crystal in our DFT code (8 atoms): 26 s on 16 vCPUs (Intel Xeon).", "melt, quench and vibrations of the glass with PET-MAD, 6 runs (99 atoms): 1,173 to 2,043 s each on 4 vCPUs (AMD EPYC, Intel Xeon).", "r²SCAN relaxation of the glass in our DFT code, 6 runs (99 atoms): 108 to 392 s each on 16 vCPUs (AMD EPYC).", "levels of the glass in our DFT code, once with HSE06 and twice with dielectric-dependent PBE0, 6 runs (99 atoms): 217 to 528 s each on 16 vCPUs (AMD EPYC, Intel Xeon).", "melt and quench of the insulator on the channel with PET-MAD, 10 runs (214 atoms): 862 to 1,355 s each on 16 vCPUs (AMD EPYC, Intel Xeon).", "r²SCAN relaxation of the stack in our DFT code, 10 runs (214 atoms): 119 to 352 s each on 16 vCPUs (AMD EPYC, Intel Xeon)."]}